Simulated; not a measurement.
{"material": "Ta(110) on TeO₂(100) (paratellurite structure)", "family": "metal films on ceramics with which they would react", "design": {"metal": "Ta(110)", "substrate": "TeO2(100)"}, "interface": "Ta(110) on TeO₂(100) (paratellurite structure)", "metal_structure": "bcc", "model": "A clean film on a clean face, at 0 K. It is strained to a common cell with at least six of its atoms to a layer, and never to a smaller one or a multiple of that, even where the two lattices match, so it usually meets the face at many different sites. The work of adhesion is the work to part them, or twice the metal's surface energy if that is less. The contact angle follows from it by the Young–Dupré equation.", "method": "r²SCAN+rVV10 with PAW at 450 eV, in the DFT code. The learned potential PET-MAD searched for the face's reconstruction and the film's placing, and DFT relaxed the lowest that it found, with the ceramic's lower half held and the film's outer layers rigid. There is no dipole correction. Each material's crystal and surface energy, and an insulator's band edges, were calculated once beforehand, and aren't among this design's timed runs.", "check_against_measurements": {"summary": "This method failed its check. On 45 pairs that would react, changes in the work of adhesion were 1.3 J/m² from those of liquid drops, mostly read at second hand, where 0.45 was allowed and predicting none gives 0.94. Under half of the large changes had the right sign. The drops' works were divided by 0.78, for temperature. A real drop lies on the products of its reaction, while this film lies on the unreacted crystal. The angle was not scored, and the height and any barrier are unchecked.", "properties": {}}, "caution": "Some of these results are doubtful; see the notes after them.", "work_of_adhesion_J_per_m2": 5.16, "work_to_part_J_per_m2": 5.16, "work_to_part_before_sides_relax_J_per_m2": 12.95, "work_to_part_by_PET_MAD_J_per_m2": 4.85, "given_back_as_sides_relax_J_per_m2": {"film": 0.53, "ceramic": 7.26}, "contact_angle_degrees": 37, "metal_surface_energy_J_per_m2": 2.86, "ceramic_surface_energy_mean_of_both_faces_J_per_m2": 0.66, "first_layer_above_highest_ceramic_atom_angstrom": -0.11, "first_layer_to_nearest_ceramic_atom": {"Ta–Te": {"least_angstrom": 2.71, "mean_angstrom": 3.21, "film_atoms": 14, "film_atoms_near_the_least": 9, "near_means_within_angstrom": 0.35}, "Ta–O": {"least_angstrom": 1.92, "mean_angstrom": 2.03, "film_atoms": 14, "film_atoms_near_the_least": 14, "near_means_within_angstrom": 0.35}}, "in_the_top_angstrom_of_a_cell_of_the_bare_face": "1 Te and 3 O", "area_angstrom2": 109.6, "film_principal_strains": [0.0273, -0.0077], "angle_as_laid_between_film_shortest_in_plane_bond_and_face_shortest_repeat_degrees": 34.3, "k_mesh": [5, 1, 1], "electron_barrier_with_HSE06_edges_eV": 1.78, "ceramic_HSE06_gap_on_its_mesh_eV": 4.25, "barrier_range_over_the_middle_atoms_eV": 2.24, "barrier_definition": "The bulk's HSE06 conduction edge, lined up on the electrostatic potential at the slab's middle atoms, less the slab's r²SCAN+rVV10 Fermi level. The range is the span of those atoms' line-ups. That span is between single sites of a thin, relaxed slab, and isn't the mean's error. In 173 test designs the innermost atoms alone moved the mean by at most about 0.25 eV.", "bulk_HSE06_and_r2SCAN_edges_seconds_on_16_CPUs": 32, "crystals": ["TeO₂ is indexed in P41212, with a = 4.788 Å, c = 7.630 Å, as DFT relaxed it. It started from the Crystallography Open Database's entry 1530871, which PET-MAD relaxed first."], "structure_relaxed_by_PET_MAD": {"cell_angstrom": [[4.788, 0.0, 0.0], [0.0, 22.89, 0.0], [0.0, 0.0, 29.638]], "elements": ["Te", "Te", "Te", "O", "O", "O", "O", "O", "O", "O", "O", "O", "O", "O", "O", "Te", "Te", "Te", "Te", "Te", "Te", "O", "O", "O", "O", "O", "O", "O", "O", "O", "O", "O", "O", "Te", "Te", "Te", "Te", "Te", "Te", "O", "O", "O", "O", "O", "O", "O", "O", "O", "O", "O", "O", "Te", "Te", "Te", "Te", "Te", "Te", "O", "O", "O", "O", "O", "O", "O", "O", "O", "O", "O", "O", "Te", "Te", "Te", "Ta", "Ta", "Ta", "Ta", "Ta", "Ta", "Ta", "Ta", "Ta", "Ta", "Ta", "Ta", "Ta", "Ta", "Ta", "Ta", "Ta", "Ta", "Ta", "Ta", "Ta", "Ta", "Ta", "Ta", "Ta", "Ta", "Ta", "Ta", "Ta", "Ta", "Ta", "Ta", "Ta", "Ta", "Ta", "Ta", "Ta", "Ta", "Ta", "Ta", "Ta", "Ta", "Ta", "Ta", "Ta", "Ta", "Ta", "Ta", "Ta", "Ta", "Ta", "Ta", "Ta", "Ta", "Ta", "Ta"], "positions_angstrom": [[2.268, 5.615, 5.5], [2.268, 13.245, 5.5], [2.268, 20.875, 5.5], [0.797, 4.493, 5.656], [0.797, 12.123, 5.656], [0.797, 19.753, 5.656], [4.025, 2.267, 6.436], [4.025, 9.897, 6.436], [4.025, 17.527, 6.436], [1.636, 7.189, 6.24], [1.636, 14.819, 6.24], [1.636, 22.449, 6.24], [3.284, 5.097, 7.035], [3.284, 12.727, 7.035], [3.284, 20.357, 7.035], [4.62, 3.647, 7.432], [4.62, 11.277, 7.432], [4.62, 18.907, 7.432], [0.097, 0.07, 7.74], [0.097, 7.7, 7.74], [0.097, 15.33, 7.74], [1.249, 1.454, 8.291], [1.249, 9.084, 8.291], [1.249, 16.714, 8.291], [3.131, 3.333, 8.88], [3.131, 10.963, 8.88], [3.131, 18.594, 8.88], [0.726, 6.246, 8.774], [0.726, 13.876, 8.774], [0.726, 21.506, 8.774], [3.635, 0.489, 9.389], [3.635, 8.119, 9.389], [3.635, 15.749, 9.389], [2.509, 1.908, 9.929], [2.509, 9.538, 9.929], [2.509, 17.168, 9.929], [2.326, 5.738, 10.178], [2.344, 13.298, 10.209], [2.199, 21.134, 10.233], [1.062, 4.297, 10.619], [1.084, 11.883, 10.579], [0.932, 19.624, 10.6], [4.022, 2.372, 11.336], [4.096, 9.902, 11.299], [4.082, 17.558, 11.341], [1.508, 7.129, 11.271], [1.667, 14.656, 11.478], [1.545, 22.439, 11.365], [3.393, 5.139, 11.759], [3.467, 12.666, 11.738], [3.237, 20.285, 11.888], [4.8, 3.807, 12.232], [4.87, 11.305, 12.229], [4.694, 19.136, 12.177], [0.996, 23.264, 13.544], [1.663, 7.876, 13.151], [0.584, 15.506, 12.888], [1.328, 2.188, 13.02], [1.512, 9.758, 12.792], [1.51, 17.065, 12.918], [5.24, 6.619, 16.056], [5.948, 13.22, 17.17], [4.554, 21.364, 16.08], [2.796, 8.148, 16.024], [1.404, 14.766, 14.501], [0.379, 23.809, 15.503], [2.822, 1.717, 16.065], [5.261, 9.608, 15.957], [4.88, 16.709, 15.92], [2.891, 4.787, 14.914], [3.127, 11.704, 14.986], [2.107, 19.514, 14.956], [3.563, 3.286, 17.145], [5.928, 4.996, 17.08], [3.512, 6.583, 17.13], [5.898, 8.145, 17.236], [3.51, 9.715, 17.109], [5.942, 11.172, 16.941], [3.694, 13.232, 17.243], [5.964, 15.079, 16.406], [3.44, 16.324, 17.242], [5.98, 18.01, 17.074], [3.77, 19.802, 17.133], [6.215, 21.304, 17.195], [3.692, 22.996, 16.898], [5.934, 1.704, 17.122], [3.682, 1.666, 19.458], [6.059, 3.33, 19.459], [3.649, 4.924, 19.454], [6.049, 6.524, 19.501], [3.642, 8.2, 19.47], [6.04, 9.91, 19.429], [3.642, 11.533, 19.409], [6.045, 13.179, 19.338], [3.649, 14.778, 19.531], [6.032, 16.406, 19.434], [3.652, 18.033, 19.426], [6.071, 19.679, 19.432], [3.673, 21.343, 19.464], [6.073, 22.961, 19.413], [3.671, 3.325, 21.808], [6.065, 4.96, 21.808], [3.671, 6.595, 21.808], [6.065, 8.23, 21.808], [3.671, 9.865, 21.808], [6.065, 11.5, 21.808], [3.671, 13.135, 21.808], [6.065, 14.77, 21.808], [3.671, 16.405, 21.808], [6.065, 18.04, 21.808], [3.671, 19.675, 21.808], [6.065, 21.31, 21.808], [3.671, 22.945, 21.808], [6.065, 1.69, 21.808], [3.671, 1.69, 24.138], [6.065, 3.325, 24.138], [3.671, 4.96, 24.138], [6.065, 6.595, 24.138], [3.671, 8.23, 24.138], [6.065, 9.865, 24.138], [3.671, 11.5, 24.138], [6.065, 13.135, 24.138], [3.671, 14.77, 24.138], [6.065, 16.405, 24.138], [3.671, 18.04, 24.138], [6.065, 19.675, 24.138], [3.671, 21.31, 24.138], [6.065, 22.945, 24.138]]}, "structure_relaxed_by_DFT": {"cell_angstrom": [[4.788, 0.0, 0.0], [0.0, 22.89, 0.0], [0.0, 0.0, 29.638]], "elements": ["Te", "Te", "Te", "O", "O", "O", "O", "O", "O", "O", "O", "O", "O", "O", "O", "Te", "Te", "Te", "Te", "Te", "Te", "O", "O", "O", "O", "O", "O", "O", "O", "O", "O", "O", "O", "Te", "Te", "Te", "Te", "Te", "Te", "O", "O", "O", "O", "O", "O", "O", "O", "O", "O", "O", "O", "Te", "Te", "Te", "Te", "Te", "Te", "O", "O", "O", "O", "O", "O", "O", "O", "O", "O", "O", "O", "Te", "Te", "Te", "Ta", "Ta", "Ta", "Ta", "Ta", "Ta", "Ta", "Ta", "Ta", "Ta", "Ta", "Ta", "Ta", "Ta", "Ta", "Ta", "Ta", "Ta", "Ta", "Ta", "Ta", "Ta", "Ta", "Ta", "Ta", "Ta", "Ta", "Ta", "Ta", "Ta", "Ta", "Ta", "Ta", "Ta", "Ta", "Ta", "Ta", "Ta", "Ta", "Ta", "Ta", "Ta", "Ta", "Ta", "Ta", "Ta", "Ta", "Ta", "Ta", "Ta", "Ta", "Ta", "Ta", "Ta", "Ta", "Ta"], "positions_angstrom": [[2.268, 5.615, 5.5], [2.268, 13.245, 5.5], [2.268, 20.875, 5.5], [0.797, 4.493, 5.656], [0.797, 12.123, 5.656], [0.797, 19.753, 5.656], [4.025, 2.267, 6.436], [4.025, 9.897, 6.436], [4.025, 17.527, 6.436], [1.636, 7.189, 6.24], [1.636, 14.819, 6.24], [1.636, 22.449, 6.24], [3.284, 5.097, 7.035], [3.284, 12.727, 7.035], [3.284, 20.357, 7.035], [4.62, 3.647, 7.432], [4.62, 11.277, 7.432], [4.62, 18.907, 7.432], [0.097, 0.07, 7.74], [0.097, 7.7, 7.74], [0.097, 15.33, 7.74], [1.249, 1.454, 8.291], [1.249, 9.084, 8.291], [1.249, 16.714, 8.291], [3.131, 3.333, 8.88], [3.131, 10.963, 8.88], [3.131, 18.594, 8.88], [0.726, 6.246, 8.774], [0.726, 13.876, 8.774], [0.726, 21.506, 8.774], [3.635, 0.489, 9.389], [3.635, 8.119, 9.389], [3.635, 15.749, 9.389], [2.509, 1.908, 9.929], [2.509, 9.538, 9.929], [2.509, 17.168, 9.929], [2.366, 5.751, 10.171], [2.464, 13.27, 10.209], [2.22, 21.133, 10.191], [1.171, 4.262, 10.644], [1.275, 11.826, 10.68], [1.001, 19.607, 10.618], [4.018, 2.416, 11.304], [4.105, 9.977, 11.249], [4.034, 17.61, 11.311], [1.509, 7.073, 11.283], [1.767, 14.652, 11.436], [1.549, 22.43, 11.298], [3.512, 5.205, 11.677], [3.685, 12.794, 11.64], [3.311, 20.362, 11.838], [4.839, 3.817, 12.202], [4.968, 11.261, 12.25], [4.703, 19.158, 12.156], [0.931, 23.28, 13.475], [1.814, 7.875, 13.133], [0.48, 15.485, 12.633], [1.366, 2.163, 12.953], [1.558, 9.764, 12.696], [1.412, 17.029, 12.819], [5.136, 6.648, 15.953], [5.848, 13.266, 17.074], [4.562, 21.406, 15.933], [2.71, 8.19, 15.911], [1.174, 14.7, 14.262], [0.366, 23.862, 15.428], [2.824, 1.728, 15.937], [5.126, 9.664, 15.841], [4.787, 16.717, 15.848], [2.768, 4.792, 14.805], [2.999, 11.84, 14.9], [2.153, 19.358, 14.892], [3.53, 3.318, 17.036], [5.873, 5.059, 17.009], [3.444, 6.645, 17.047], [5.813, 8.209, 17.083], [3.416, 9.785, 17.042], [5.839, 11.21, 16.855], [3.622, 13.312, 17.183], [5.826, 15.054, 16.14], [3.308, 16.281, 17.139], [5.867, 17.985, 17.03], [3.755, 19.878, 17.02], [6.208, 21.328, 17.075], [3.701, 23.037, 16.79], [5.952, 1.732, 17.041], [3.68, 1.73, 19.36], [6.046, 3.369, 19.36], [3.63, 4.963, 19.361], [6.018, 6.588, 19.39], [3.606, 8.259, 19.377], [5.978, 9.953, 19.345], [3.604, 11.539, 19.337], [6.023, 13.198, 19.232], [3.652, 14.831, 19.449], [6.032, 16.45, 19.373], [3.647, 18.086, 19.317], [6.074, 19.723, 19.358], [3.677, 21.382, 19.37], [6.065, 22.987, 19.332], [3.672, 3.371, 21.654], [6.066, 5.006, 21.654], [3.672, 6.641, 21.654], [6.066, 8.276, 21.654], [3.672, 9.911, 21.654], [6.066, 11.546, 21.654], [3.672, 13.181, 21.654], [6.066, 14.816, 21.654], [3.672, 16.451, 21.654], [6.066, 18.086, 21.654], [3.672, 19.721, 21.654], [6.066, 21.356, 21.654], [3.672, 22.991, 21.654], [6.066, 1.736, 21.654], [3.672, 1.736, 23.984], [6.066, 3.371, 23.984], [3.672, 5.006, 23.984], [6.066, 6.641, 23.984], [3.672, 8.276, 23.984], [6.066, 9.911, 23.984], [3.672, 11.546, 23.984], [6.066, 13.181, 23.984], [3.672, 14.816, 23.984], [6.066, 16.451, 23.984], [3.672, 18.086, 23.984], [6.066, 19.721, 23.984], [3.672, 21.356, 23.984], [6.066, 22.991, 23.984]]}, "notes_on_the_results": {"warnings": ["This interface has reacted: the film has pulled 7 O and 3 Te out of place, breaking each one's shortest bond to the ceramic. So these works are not those of an intact interface.", "The ceramic's top, from which the height is taken, is at its highest O, and 2.53 Å above the bare face's. Of the atoms in its outer 1 Å, 9 of 9 O have risen by 0.71 to 3.23 Å and 3 of 3 Te have risen by 0.26 to 0.35 Å.", "Relaxed from where they part, the two sides would give 6.07 J/m². The work to part is less, since a side lies lower when it's relaxed as it was first made.", "The ceramic itself would cleave for less than the work of adhesion, at 1.31 J/m².", "In every placing that PET-MAD tried, some atom left its layer, so this interface is not abrupt.", "By PET-MAD's energies of known phases, these two would react, by 1.47 eV an atom. This is their contact before any new phase has grown."]}, "run_times": ["search of a film's placings with PET-MAD (128 atoms): 257 s on 16 vCPUs (Intel Xeon).", "r²SCAN+rVV10 relaxation of a slab, 9 runs (56 to 128 atoms): 45 to 1,266 s each on 16 vCPUs (AMD EPYC, Intel Xeon).", "r²SCAN+rVV10 levels of a slab (128 atoms): 192 s on 16 vCPUs (Intel Xeon)."]}